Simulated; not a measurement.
{"formula": "Er2MnC4", "space_group": "P-1", "property": "orbital make-up of the electronic states", "method": {"name": "r²SCAN, with Löwdin's projections of the states", "program": "our DFT code", "known_error": "In our tests on 61 crystals, our DFT code and VASP agreed within 0.05 eV on a centre and 1 point on a share nine times in ten, but another choice of orbitals often changes a share by 10 to 60% of itself, and typically moves a centre by 0.1 eV, or by 0.3 for an early metal's d and 0.7 for a metal's p."}, "notes": ["Our DFT code projects the states on free atoms' orbitals, made orthogonal by Löwdin's method, and our own script averages over energy, so counts and shares are approximate.", "A shell's centre is the mean energy of the middle 80% of its filled states, over all its element's atoms, and its marks are the means around their 10% and 90% points. Its count includes its share of the bonds, so a formally empty shell has one too.", "Energies are from the Fermi level, and states are counted down to −12 eV, or −17 for Er 5d and C 2p. A shell may have gaps between its marks, so its centre is a mean and needn't be a level. Weight in a distant band can pull a mark far out, and the centre too.", "Densities of states are of both spins, and are converged to about 5%, except beside narrow peaks and in dips. Those at the Fermi level are averaged over about 0.1 eV, so beside a steep edge they take in its tail.", "The rest of the states lies in shells that aren't named, such as most elements' outer s, or in no orbital, as between the atoms. Most metals' empty p shells aren't projected on, so their neighbours' counts and shares take in part of that weight.", "The d shell of Er is wide enough to take in part of the neighbours' states, so its weight in the filled states and at the Fermi level can be too high.", "The remaining notes are on the crystal's structure and ground state.", "Er is calculated as trivalent, with its 4f electrons held in the core, so their moment and levels are left out. Its PAW file is pslibrary's, regenerated with an added f projector that was set by agreement with VASP.", "r²SCAN can give a metal moments that are too large, or that the real one lacks, and can choose the wrong order."], "caution": "The crystal's structure or ground state is in some doubt; see the notes after the results.", "structure": {"cell": {"a": 5.041, "b": 6.511, "c": 6.533, "alpha": 71.17, "beta": 67.42, "gamma": 67.79}, "sites": [["Er", "2i", 0.1463, 0.2017, 0.0091], ["Er", "2i", 0.3512, 0.4898, 0.2997], ["Mn", "2i", 0.2481, 0.004, 0.5009], ["C", "2i", 0.0559, 0.7416, 0.5957], ["C", "2i", 0.1319, 0.5257, 0.7157], ["C", "2i", 0.3708, 0.7795, 0.9762], ["C", "2i", 0.4125, 0.906, 0.7616]], "relaxed_in": "r²SCAN", "starting_structure": "a calculated one from the Materials Project"}, "values": {"filled_shells": {"Er 5d": {"electrons_per_atom": 1.9, "centre_eV": -3.97, "lower_mark_eV": -11.2, "upper_mark_eV": -0.8}, "Mn 3d": {"electrons_per_atom": 5.7, "centre_eV": -2.48, "lower_mark_eV": -6.0, "upper_mark_eV": -0.7}, "C 2p": {"electrons_per_atom": 3.2, "centre_eV": -4.97, "lower_mark_eV": -9.9, "upper_mark_eV": -1.5}}, "states_at_the_fermi_level_per_eV_per_atom": 0.25, "mean_states_per_eV_per_atom_in_ranges_from_the_fermi_level": {"−1.5 to 0 eV": 0.39, "−0.3 to 0 eV": 0.22, "0 to 0.3 eV": 0.27, "0 to 1.5 eV": 0.33}, "shares_at_the_fermi_level_percent": {"C 2p": 37, "Mn 3d": 33, "Er 5d": 24, "the rest": 7}, "states_at_the_fermi_level_per_eV_per_atom_of_its_element": {"Er 5d": 0.21, "Mn 3d": 0.58, "C 2p": 0.16}}, "ground_state": {"method": "r²SCAN", "program": "our DFT code", "energy_above_hull_meV_per_atom": 20, "magnetic_order_without_4f_moments": "antiferromagnetic"}, "notes_on_the_results": {"notes": ["Within 1.5 eV of the Fermi level the density of states, per eV and atom and averaged over about 0.1 eV, is highest (0.58) at −0.80 eV. It stays above half of that from −1.73 to −0.43 eV, which reaches beyond those 1.5 eV. Within 1.5 eV of the Fermi level it is lowest (0.20) at −0.25 eV.", "The remaining notes are on the crystal's structure and ground state.", "The crystal's relaxation began in space group Ibam with 14 atoms in the primitive cell, and didn't keep that symmetry.", "Against the structure on which the magnetic orders were first compared, the lowest one's relaxation strains the crystal by up to 1.5% and shifts atoms by up to 0.13 Å."]}, "run_times": {"this_property": ["Our DFT code, r²SCAN single point with density of states (28 atoms, 180 k-points, 968-point k-mesh for the density of states, spin-polarised): 6.5 min on 16 vCPUs (AMD EPYC)."]}}